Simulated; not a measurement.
{"formula": "Sc2InAl", "space_group": "Pmmm", "property": "plasma frequency and Fermi velocity", "method": {"name": "r²SCAN", "program": "The DFT code and BoltzTraP2 26.3.1", "known_error": "In our tests on 28 metals, its plasma frequencies missed the measured ones by 13% in the median and were mostly too high, most of all in the magnets Fe and FeSn, at 1.7 and 2.6 times the measured."}, "notes": ["BoltzTraP2 interpolated the bands from 1440 irreducible k-points. The sums over the Fermi surface are at 300 K, without spin–orbit coupling. The plasma frequency is Drude's, unscreened. All electrons are taken to have one mean free path λ, which isn't calculated. Correlations that make electrons heavier are left out.", "These are the figures of the magnetic order that is given, and can change much with that order.", "The remaining notes are on the crystal's structure and ground state.", "r²SCAN can give a metal moments that are too large, or that the real one lacks, and can choose the wrong order."], "caution": "The crystal's structure or ground state is in some doubt; see the notes after the results.", "values": {"plasma_frequency_eV": 3.32, "rms_fermi_velocity_1e5_m_per_s": 4.12, "resistivity_times_mean_free_path_1e-16_ohm_m2": 20.3, "lowest_plasma_frequency_eV": 2.67, "highest_plasma_frequency_eV": 3.71, "resistivity_times_mean_free_path_along_best_axis_1e-16_ohm_m2": 17.5, "resistivity_times_mean_free_path_along_worst_axis_1e-16_ohm_m2": 27.1}, "structure": {"cell": {"a": 3.136, "b": 4.27, "c": 6.209}, "sites": [["Sc", "2q", 0, 0, 0.2583], ["In", "1f", 0.5, 0.5, 0], ["Al", "1h", 0.5, 0.5, 0.5]], "relaxed_in": "r²SCAN", "starting_structure": "a calculated one from the Alexandria database"}, "ground_state": {"method": "r²SCAN", "program": "dft", "energy_above_hull_meV_per_atom": 14, "magnetic_order": "antiferromagnetic"}, "notes_on_the_results": {"notes": ["The plasma frequency is 3.71 eV along a, 3.48 along b and 2.67 along c, with a root mean square of 3.32. On their own k-mesh, these sums have 0.52 states per eV and atom at the Fermi level.", "The resistivity times λ is 17.5 × 10⁻¹⁶ Ω m² along b, 18.7 along a and 27.1 along c, with a harmonic mean of 20.3.", "The remaining notes are on the crystal's structure and ground state.", "Another structure of this formula, one from Alexandria in space group P4/mmm, lies 5 meV per atom below the crystal."]}, "run_times": {"this_property": ["r²SCAN single point with band energies, 8 runs (8 atoms, 1,280 k-points, spin-polarised): from 15 s (bands at 720 k-points) to 72 s (bands at 320 k-points) on 16 vCPUs, summing to 4.2 min.", "BoltzTraP2, band interpolation and Boltzmann transport, 4 runs (8 atoms): from 6 s (12 bands, 90 irreducible k-points) to 16 s (14 bands, 1,440 irreducible k-points) on 4 vCPUs (Intel Xeon), summing to 41 s.", "Together these used 70 vCPU-minutes."]}}